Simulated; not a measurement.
{"formula": "ZnSiAsP", "space_group": "Cc", "property": "point defect", "of": {"defect": "As on P's site"}, "method": {"name": "DD-RSH-CAM supercell at one k-point, with the atoms held where r²SCAN left them after a search in PBEsol, and corrected for its size", "program": "VASP 6.6.1, with our DFT code for the band gap and the permittivities, and pydefect 0.10.1 for the correction"}, "notes": ["Charges from +2 to −2 were calculated, in a supercell of 48 atoms whose images lie 10.2 Å apart. There, at one mean-value k-point, away from Γ, VASP relaxed 13 defect structures with PBEsol, and then, with r²SCAN, the best at each charge that the defect held. A relaxation stops, often at its first step in the second functional, once it is predicted to gain under 4 meV more in the first or 8 meV in the second, and that gain is counted. One that runs out of steps may have up to 50 meV left. The size correction (after Kumagai and Oba) uses a static permittivity of 11.8 to 12.0 by axis.", "An electron that might trap itself beside it wasn't sought. Only the nearest neighbours are listed, so longer bonds may be left out.", "The remaining notes are on the crystal's structure and ground state.", "The gap in r²SCAN is typically 20 to 30% too narrow, by our tests."], "structure": {"cell": {"a": 7.771, "b": 7.766, "c": 6.576, "beta": 125.75}, "sites": [["Zn", "4a", 0, 0.1338, 0], ["Si", "4a", 0.0137, 0.3803, 0.4998], ["As", "4a", 0.1403, 0.1307, 0.7499], ["P", "4a", 0.1256, 0.3842, 0.2502]], "relaxed_in": "r²SCAN", "starting_structure": "a calculated one from the Open Quantum Materials Database"}, "values": {"host_band_gap_eV": 1.84, "stable_charges": [0], "transition_levels": []}, "ground_state": {"method": "r²SCAN", "program": "our DFT code", "energy_above_hull_meV_per_atom": 4, "magnetic_order": "none"}, "notes_on_the_results": {"notes": ["VASP then ran DD-RSH-CAM on one of the defect's structures and on the perfect cell, with the atoms held. Those are the states that were stable in r²SCAN or might become so, and the hybrid hasn't tested any other charge. The valence-band top is the perfect cell's highest level, moved by r²SCAN's step from its k-point to the true top, and the gap of 1.8 eV is DD-RSH-CAM's by our DFT code. DD-RSH-CAM's share of exact exchange falls from 100% at short range to 10% at long range, which is the inverse of the crystal's electronic permittivity, and is half way between at 0.4 Å.", "The defect is neutral at every Fermi level, with no level found in the gap. No positive state was found to be stable in the gap. No negative state was found to be stable in the gap.", "Counting from the valence-band top, the study from r²SCAN's energies, in HSE06's gap of 1.8 eV, has no level in the gap.", "At a charge of 0, it has 2 Si at 2.35 Å and 2 Zn at 2.43 Å, where P had 2 Si at 2.26 Å and 2 Zn at 2.36 Å."], "on_the_method": {"known_error": "This sort of defect wasn't checked systematically, but donors' levels deeper than 0.1 eV were 0.4 eV from measured ones on average, and anion vacancies' 0.2 eV."}}, "run_times": {"this_property": ["Our DFT code, r²SCAN DFPT permittivity and Born charges with their ground state (8 atoms, 128 k-points, 432-point k-mesh for the density and further k-points of its own for the field's response): 2.7 min on 16 vCPUs (Intel Xeon).", "Our DFT code, RPA@r²SCAN dielectric matrix at one q-point with its ground state (8 atoms, 4 k-points, 672 empty bands, 150 eV screening cutoff): 18 s on 16 vCPUs (AMD EPYC).", "Our DFT code, DD-RSH-CAM single point (8 atoms, 100 k-points): 60 s on 16 vCPUs (AMD EPYC).", "Our DFT code, DD-RSH-CAM's screened stand-in single point with band energies (8 atoms, 100 k-points, bands at 3 k-points): 99 s on 16 vCPUs (AMD EPYC).", "Our DFT code, r²SCAN single point (8 atoms, 60 k-points): 10 s on 4 vCPUs (AMD EPYC).", "Our DFT code, HSE06 single point with band energies (8 atoms, 100 k-points, bands at 3 k-points): 83 s on 16 vCPUs (AMD EPYC).", "Our DFT code, r²SCAN single point with band energies (8 atoms, 128 k-points, bands at 4 k-points): 17 s on 4 vCPUs (AMD EPYC).", "Our DFT code, r²SCAN DFPT Γ-point phonons, permittivity and Born charges with their ground state (8 atoms, 128 k-points, 432-point k-mesh for the density and further k-points of its own for the field's response): 75 s on 16 vCPUs (AMD EPYC).", "pydefect, finite-size charge corrections, 11 runs: 2 s each on 4 vCPUs (AMD EPYC), summing to 22 s.", "Its runs, timed or not, include those on the perfect crystal, and the semilocal search for the defect's structures."]}}